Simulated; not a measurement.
{"formula": "TlMnCl3", "space_group": "Pm-3m", "property": "relaxed structure and formation energy", "method": {"name": "r²SCAN+U+rVV10 (U = 1.7 eV on Mn)", "program": "our DFT code", "known_error": "On oxides and halides with a U in our tests, it missed measured formation enthalpies by 0.03 eV per atom and volumes by 2% on average. Its competing phases and elements may have used one too. Put on one zero, their energies agreed within 0.13 meV per atom in nine of ten, but about one magnetic run in fifty ended in another state."}, "notes": ["A learned potential took the relaxation's first steps, and DFT finished it. No distortion of lower symmetry was looked for, except any that an order of spins or orbitals brings, so the crystal may be unstable against one.", "The values with spin–orbit coupling rest on a further run, with no atom moved and the spins started along c. All the others leave it out. In our tests on six compounds, our DFT code and VASP differed by 0.01 eV per atom on average in the coupling's effect on the formation energy.", "The hull is built from a list of measured and predicted phases of these elements, in the same method. Most of those were relaxed by a learned potential and then loosely by DFT, which in a few left the potential's cell as it was.", "The energies of the metals with a U, and of O₂, F₂ and Cl₂, each have a shift that is fitted to measured formation enthalpies.", "The formation energy is relative to hcp Tl, Mn's fitted energy and Cl₂'s fitted energy.", "A real form can lie above another if it is made at high pressure or temperature. DFT can also misrank two forms, as r²SCAN puts rutile above anatase, and hcp Co above bcc.", "Its gap is called direct or indirect in the zone of the magnetic cell, which is twice as large as the crystal's primitive cell and folds its bands.", "In our tests on five chlorides and bromides, the gap in r²SCAN with a U was up to 1.5 eV too narrow.", "With spin–orbit coupling a gap in r²SCAN+U+rVV10 is usually too narrow, so it needn't be nearer the real one than the gap without.", "r²SCAN+U+rVV10 can choose the wrong magnetic order, or give one to a crystal that really has none."], "structure": {"cell": {"a": 4.989}, "sites": [["Tl", "1a", 0, 0, 0], ["Mn", "1b", 0.5, 0.5, 0.5], ["Cl", "3c", 0, 0.5, 0.5]], "relaxed_in": "r²SCAN+U+rVV10 (U = 1.7 eV on Mn)", "before_relaxation": {"source": "a calculated one from the Materials Project", "space_group": "Pm-3m", "cell": {"a": 5.069}, "sites": [["Tl", "1a", 0, 0, 0], ["Mn", "1b", 0.5, 0.5, 0.5], ["Cl", "3c", 0, 0.5, 0.5]]}}, "values": {"formation_energy_eV_per_atom": -1.465, "energy_above_hull_meV_per_atom": 16, "band_gap_eV": 4.18, "gap_is_direct": false, "least_direct_gap_eV": 4.35, "density_g_per_cm3": 4.89, "volume_Å3_per_atom": 24.84, "magnetic_order": "antiferromagnetic", "kind_of_order_is_decided_in_this_method": true, "net_moment_μB_per_formula_unit": 0.0, "formation_energy_with_spin_orbit_eV_per_atom": -1.425, "band_gap_with_spin_orbit_eV": 3.85, "dimensions_of_bonding": 3, "is_polar": false, "nearest_neighbours_Å": {"Mn–Cl": 2.49, "Tl–Cl": 3.53}, "neighbours": {"Tl": "12 Cl at 3.53 Å [TlCl₁₂ cuboctahedron]", "Mn": "6 Cl at 2.49 Å [MnCl₆ octahedron]", "Cl": "2 Mn at 2.49 Å (180° apart) and 4 Tl at 3.53 Å"}, "lowest_mixture_of_other_formulas": [{"formula": "Tl4Mn3Cl10", "space_group": "I4/mmm", "share_of_atoms": 0.85, "formation_energy_eV_per_atom": -1.427, "structure_is_from": "Alexandria"}, {"formula": "MnCl2", "space_group": "R-3m", "share_of_atoms": 0.15, "formation_energy_eV_per_atom": -1.635, "structure_is_from": "the Materials Project"}], "energy_above_that_mixture_meV_per_atom": -7}, "measured": ["Measured on TlMnCl3 (phase not stated): density 4.74 g/cm³ (297 K, immersion in n-dodecane).", "Measured on TlMnCl3 (phase not stated): density 4.76 g/cm³ (immersion in toluene)."], "notes_on_the_results": {"notes": ["Through its 12 Cl, Tl shares faces with 6 Tl and 8 Mn, and corners with 12 Tl. Through its 6 Cl, Mn shares faces with 8 Tl, and corners with 6 Mn (Mn–Cl–Mn 180°).", "The crystal lies 16 meV per atom above another structure of this formula, one from the Materials Project in space group Pnma. That structure has a formation energy of −1.480 eV per atom and 24.6 Å³ per atom, and is listed with 20 atoms in its primitive cell. On its own mesh of k-points, that structure's gap is 3.3 eV in r²SCAN+U+rVV10 (a full calculation may find another magnetic order, and a gap that differs by about 1 eV).", "The relaxed crystal is itself among the listed phases, one from the Materials Project, and the Materials Project or the COD lists a sample in its space group.", "Occupations of the d shells' natural orbitals, out of 1 for each spin, with U = 1.7 eV on Mn: Mn, majority 1.00 × 3, 0.99 × 2 and minority 0.10 × 2, 0.03 × 3."]}, "run_times": {"relaxation_and_ground_state": ["The learned potential PET-OMat, first guess at the structure, which DFT may not use (5 atoms): 7 s on 4 vCPUs (AMD EPYC).", "Our DFT code, r²SCAN+U+rVV10 single point, 7 runs (spin-polarised): from 4 s (5 atoms, 5×5×5 k-mesh) to 22 s (10 atoms, 54 k-points, light settings) on 4 vCPUs (AMD EPYC), summing to 76 s.", "Our DFT code, r²SCAN+U+rVV10 relaxation (5 atoms, 5×5×5 k-mesh, spin-polarised, 4 steps): 7 s on 4 vCPUs (AMD EPYC).", "Our DFT code, r²SCAN+U+rVV10 relaxation, 2 runs (spin-polarised): 6 s (5 atoms, 500 k-points, 2 steps) and 15 s (10 atoms, 6×6×6 k-mesh, 4 steps) on 16 vCPUs.", "Our DFT code, r²SCAN+U+rVV10 single point with band energies (10 atoms, 6×6×6 k-mesh, bands at 20 k-points, spin-polarised): 4 s on 16 vCPUs (AMD EPYC).", "Our DFT code, r²SCAN+U+rVV10 single point with band energies, 2 runs (10 atoms, spin-polarised): 9 s (6×6×6 k-mesh, bands at 6 k-points) and 10 s (3×3×3 k-mesh, bands at 7 k-points) on 4 vCPUs (AMD EPYC).", "Our DFT code, r²SCAN+U+rVV10+SOC single point with band energies, 2 runs (10 atoms, 3×3×3 k-mesh): 33 s (bands at 7 k-points) and 2.2 min (with a search for the band edges over many further k-points) on 16 vCPUs.", "Together these used 58 vCPU-minutes."]}}